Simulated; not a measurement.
{"formula": "Bi2Fe2O7", "space_group": "Fd-3m", "property": "phonon spectrum", "method": {"name": "harmonic phonons by finite displacements in r²SCAN+U", "program": "Our DFT code for the forces and phonopy 4.13 for the interpolation, with our own scripts for the force constants and sums", "known_error": "In our tests of r²SCAN, 11 of 136 crystals with a measured structure had an imaginary mode, and in 7 crystals whose lowest mode was at 20i to 73i cm⁻¹, VASP's lay within 9 cm⁻¹ of it."}, "notes": ["The force constants are from frozen waves at 3 distinct wavevectors, on a superlattice that is at least 14 Å across.", "The electrons are smeared by 0.15 eV, which weakens any anomaly that comes from the Fermi surface.", "The zone's boundary is listed only where a wave doubles the cell.", "r²SCAN can invent an imaginary mode in a magnetic metal: in our test it gave a stable ferromagnet (hcp Co) a large one, in two programs.", "The k-points can move a metal's low modes far: in our tests a denser mesh raised one by half in one metal, and made a large imaginary one real in another.", "The dispersion's lines are in the reciprocal axes of the conventional cell, and run from Γ up to the wave that doubles the primitive cell. A point with * is interpolated, which is least sure for the lowest branches, and can make a real mode imaginary. A mode with * that lies below the lowest calculated one may be the interpolation's own error.", "A negative frequency is an imaginary one.", "The vibrations are calculated without spin–orbit coupling, which can shift them with such heavy atoms.", "The remaining notes are on the crystal's structure and ground state.", "r²SCAN+U can choose the wrong magnetic order, or give one to a crystal that really has none."], "caution": "Some of these results are doubtful; see the notes after them.", "values": {"has_imaginary_modes": true, "most_imaginary_frequency_cm-1": -77, "most_imaginary_at": "Γ", "highest_frequency_cm-1": 528, "optical_frequencies_at_gamma_cm-1": [-77, -77, -77, -73, -73, -73, 27, 27, 27, 42, 42, 88, 88, 88, 147, 147, 147, 152, 152, 152, 165, 165, 205, 205, 205, 225, 225, 225, 227, 241, 241, 241, 268, 268, 268, 288, 288, 300, 302, 302, 302, 328, 328, 328, 337, 337, 341, 341, 341, 380, 383, 392, 392, 392, 427, 427, 427, 439, 439, 439, 523, 523, 523], "frequencies_at_zone_boundary_cm-1": {"L": [-72, -49, -49, -35, -35, 48, 48, 61, 81, 81, 85, 85, 102, 102, 134, 158, 165, 165, 168, 172, 179, 197, 201, 201, 211, 211, 225, 233, 233, 240, 240, 244, 271, 271, 278, 286, 290, 290, 297, 297, 299, 299, 301, 313, 315, 315, 324, 339, 350, 350, 354, 363, 363, 379, 383, 402, 402, 418, 422, 422, 470, 470, 489, 489, 501, 527], "X": [-55, -55, -31, -31, 24, 24, 54, 54, 73, 73, 80, 80, 119, 119, 165, 165, 170, 170, 179, 179, 192, 192, 206, 206, 214, 214, 235, 235, 235, 235, 251, 251, 257, 257, 278, 278, 284, 284, 303, 303, 304, 304, 308, 308, 314, 314, 335, 335, 344, 344, 345, 345, 377, 377, 396, 396, 407, 407, 417, 417, 439, 439, 509, 509, 510, 510]}, "dispersion_cm-1": {"(ζ, 0, 0)": {"ζ = 0": [-77, -77, -77, -73, -73, -73, 0, 0, 0, 27, 27, 27, 42, 42, 88, 88, 88, 147, 147, 147, 152, 152, 152, 165, 165, 205, 205, 205, 225, 225, 225, 227, 241, 241, 241, 268, 268, 268, 288, 288, 300, 302, 302, 302, 328, 328, 328, 337, 337, 341, 341, 341, 380, 383, 392, 392, 392, 427, 427, 427, 439, 439, 439, 523, 523, 523], "ζ = 1/4*": [-84, -84, -70, -70, -70, -51, 5, 5, 39, 48, 50, 87, 87, 94, 96, 98, 98, 152, 155, 155, 162, 162, 164, 176, 177, 206, 206, 217, 222, 227, 231, 231, 239, 239, 243, 254, 266, 266, 289, 289, 304, 311, 313, 313, 323, 323, 325, 330, 334, 345, 345, 348, 380, 384, 390, 390, 396, 422, 425, 425, 440, 447, 447, 516, 525, 525], "ζ = 1/2*": [-68, -68, -61, -58, -58, 25, 25, 32, 44, 61, 85, 85, 110, 114, 123, 123, 161, 163, 167, 167, 171, 194, 194, 203, 204, 204, 207, 210, 230, 232, 238, 238, 247, 251, 251, 260, 269, 275, 275, 290, 308, 308, 315, 317, 322, 325, 325, 327, 336, 353, 354, 354, 381, 382, 387, 387, 402, 414, 419, 419, 442, 466, 466, 495, 526, 526], "ζ = 1": [-55, -55, -31, -31, 24, 24, 54, 54, 73, 73, 80, 80, 119, 119, 165, 165, 170, 170, 179, 179, 192, 192, 206, 206, 214, 214, 235, 235, 235, 235, 251, 251, 257, 257, 278, 278, 284, 284, 303, 303, 304, 304, 308, 308, 314, 314, 335, 335, 344, 344, 345, 345, 377, 377, 396, 396, 407, 407, 417, 417, 439, 439, 509, 509, 510, 510]}, "(ζ, ζ, 0)": {"ζ = 0": [-77, -77, -77, -73, -73, -73, 0, 0, 0, 27, 27, 27, 42, 42, 88, 88, 88, 147, 147, 147, 152, 152, 152, 165, 165, 205, 205, 205, 225, 225, 225, 227, 241, 241, 241, 268, 268, 268, 288, 288, 300, 302, 302, 302, 328, 328, 328, 337, 337, 341, 341, 341, 380, 383, 392, 392, 392, 427, 427, 427, 439, 439, 439, 523, 523, 523], "ζ = 1/6*": [-82, -73, -73, -71, -70, -67, 8, 21, 39, 42, 45, 76, 87, 87, 92, 98, 105, 149, 155, 158, 161, 162, 163, 173, 174, 206, 206, 216, 223, 227, 230, 232, 238, 239, 243, 255, 266, 266, 290, 294, 295, 304, 317, 318, 322, 324, 327, 331, 333, 344, 345, 347, 380, 384, 389, 390, 395, 421, 425, 427, 438, 447, 447, 520, 522, 525], "ζ = 1/2*": [-66, -58, -39, -35, -34, 44, 56, 58, 79, 83, 88, 92, 109, 129, 141, 147, 151, 160, 173, 176, 180, 195, 203, 207, 210, 215, 218, 221, 241, 241, 242, 244, 245, 261, 263, 269, 280, 288, 297, 299, 301, 308, 308, 318, 318, 318, 321, 341, 348, 356, 364, 372, 374, 376, 386, 392, 394, 407, 413, 421, 433, 463, 493, 498, 516, 527], "ζ = 1": [-55, -55, -31, -31, 24, 24, 54, 54, 73, 73, 80, 80, 119, 119, 165, 165, 170, 170, 179, 179, 192, 192, 206, 206, 214, 214, 235, 235, 235, 235, 251, 251, 257, 257, 278, 278, 284, 284, 303, 303, 304, 304, 308, 308, 314, 314, 335, 335, 344, 344, 345, 345, 377, 377, 396, 396, 407, 407, 417, 417, 439, 439, 509, 509, 510, 510]}, "(ζ, ζ, ζ)": {"ζ = 0": [-77, -77, -77, -73, -73, -73, 0, 0, 0, 27, 27, 27, 42, 42, 88, 88, 88, 147, 147, 147, 152, 152, 152, 165, 165, 205, 205, 205, 225, 225, 225, 227, 241, 241, 241, 268, 268, 268, 288, 288, 300, 302, 302, 302, 328, 328, 328, 337, 337, 341, 341, 341, 380, 383, 392, 392, 392, 427, 427, 427, 439, 439, 439, 523, 523, 523], "ζ = 1/12*": [-80, -78, -78, -73, -72, -72, 4, 4, 21, 42, 42, 60, 60, 79, 88, 88, 90, 148, 152, 152, 154, 156, 156, 168, 168, 206, 206, 210, 225, 226, 227, 227, 240, 240, 241, 262, 262, 269, 291, 291, 296, 302, 309, 309, 325, 327, 327, 335, 335, 343, 343, 343, 380, 384, 391, 391, 393, 425, 427, 427, 439, 439, 443, 522, 522, 523], "ζ = 1/4*": [-73, -65, -65, -60, -60, 11, 35, 35, 47, 47, 83, 86, 86, 107, 108, 108, 152, 162, 166, 166, 166, 186, 186, 201, 201, 205, 205, 211, 232, 234, 236, 236, 237, 237, 249, 264, 264, 277, 288, 299, 299, 301, 315, 319, 319, 324, 324, 338, 338, 346, 356, 356, 379, 384, 386, 386, 404, 405, 424, 424, 446, 446, 471, 516, 516, 525], "ζ = 1/2": [-72, -49, -49, -35, -35, 48, 48, 61, 81, 81, 85, 85, 102, 102, 134, 158, 165, 165, 168, 172, 179, 197, 201, 201, 211, 211, 225, 233, 233, 240, 240, 244, 271, 271, 278, 286, 290, 290, 297, 297, 299, 299, 301, 313, 315, 315, 324, 339, 350, 350, 354, 363, 363, 379, 383, 402, 402, 418, 422, 422, 470, 470, 489, 489, 501, 527]}}, "density_of_states": {"bin_width_cm-1": 40, "percent_of_modes": [2, 5, 6, 6, 8, 11, 9, 14, 9, 8, 7, 2, 4, 2], "percent_imaginary": 7.2}, "mean_frequency_cm-1": null, "zero_point_energy_meV_per_atom": null, "vibrational_entropy_J_per_K_mol_atoms": null, "isochoric_heat_capacity_J_per_K_mol_atoms": null}, "structure": {"origin_choice": 2, "cell": {"a": 10.253}, "sites": [["Bi", "16c", 0, 0, 0], ["Fe", "16d", 0.5, 0.5, 0.5], ["O", "8a", 0.125, 0.125, 0.125], ["O", "48f", 0.4251, 0.125, 0.125]], "relaxed_in": "r²SCAN+U (U = 2.5 eV on Fe)", "starting_structure": "a guess, made by putting other elements into another crystal's structure, and relaxing or resizing it with learned potentials"}, "ground_state": {"method": "r²SCAN+U", "program": "our DFT code", "energy_above_hull_meV_per_atom": 138, "magnetic_order": "ferromagnetic", "kind_of_order_is_decided_in_this_method": false}, "notes_on_the_results": {"notes": ["The imaginary modes weren't calculated again with more k-points, although too few can make one where the bands are steep.", "There are imaginary modes at 3 of the 3 wavevectors that were calculated. The lowest calculated mode is 77i cm⁻¹ at Γ. It has 54% of its kinetic energy on O, 25% on Bi and 22% on Fe. O moves furthest. So the crystal, as calculated, would distort at 0 K, unless zero-point motion prevents it. Heat can make such a structure stable, which harmonic phonons can't show.", "The sums over the modes don't count as values, since they need every mode to be real. With every imaginary mode, which is 7.2% of all, taken as a real one of the same size, the sums over the zone give a mean frequency of 254 cm⁻¹, a zero-point energy of 47.2 meV per atom, and at 298 K an entropy of 26.9 and a heat capacity of 21.5 J/(K·mol of atoms).", "It's calculated as a metal, without LO–TO splitting, so if the real crystal has a gap, the top of each band of modes may be too low.", "The forces are those of its calculated ferromagnetic order at 0 K.", "The remaining notes are on the crystal's structure and ground state.", "The magnetic order is undecided, since the lowest states are too close to rank with confidence.", "The Fe ions lie on a symmetry axis and, by a rough count from the net moment, may have their d level partly filled. Uniform strains that split it led to no clearly lower state, but no run started from a Jahn–Teller distortion that alternates from ion to ion. So r²SCAN+U could have missed a gap that needs such a distortion, or an order of the orbitals or charges.", "The crystal comes out as a metal with its U, which suits insulators: a U favours moments, and an order of charges or orbitals that would open a gap can be missed."]}, "run_times": {"this_property": ["Our DFT code, r²SCAN+U single point, 20 runs (spin-polarised): from 15 s (22 atoms, 6×6×6 k-mesh) to 8.5 min (44 atoms, 108 k-points) on 16 vCPUs (AMD EPYC), summing to 79 min.", "phonopy, phonon spectrum and thermal properties from given force constants (22 atoms): 2 s on 4 vCPUs (Intel Xeon).", "phonopy, phonon density of states from given force constants (22 atoms): 2 s on 4 vCPUs (Intel Xeon).", "phonopy, phonon dispersion from given force constants (22 atoms): 1 s on 4 vCPUs (Intel Xeon).", "Together these used 21 vCPU-hours."]}}